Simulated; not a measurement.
{"formula": "HfNiAl", "space_group": "P-62m", "property": "optical response and colour of a metal", "method": {"name": "r²SCAN", "program": "dft", "known_error": "In our tests on 21 metals, its reflectance near 633 nm missed the measured one by 4 percentage points in the median, but by 19 to 28 in copper, TiN and AuAl₂, and in an earlier test by 38 in VN."}, "notes": ["The spectrum is that of independent particles, without local fields or spin–orbit coupling. The free electrons' damping isn't calculated, but taken as 0.1 eV. The transitions between bands are smeared by 0.1 eV, and their lifetimes, which would smooth peaks and dips, are left out.", "A reflectance is a flat surface's at normal incidence, and the colour is that of its mirror reflection in daylight. They and ε are means over polarisations. The film is free-standing and has that mean ε, and the sunlight is AM1.5G. The sphere is far smaller than the wavelength, and a value for a range is a mean over photon energy.", "The lowest plasmon is taken as the first energy at which ε₁ rises through zero with an ε₂ under 2, or under 5 if that zero is sharp. The strongest peak of energy loss can lie far higher. Over 8 eV ε₁ often grazes zero, so the plasmon can be many eV wide, and another zero could have counted. Its energy hasn't been tested against measurement."], "caution": "Some of these results are doubtful; see the notes after them.", "values": {"unscreened_plasma_energy_of_free_electrons_eV": 3.06, "least_unscreened_plasma_energy_over_polarisations_eV": 1.04, "polarisation_of_plasmon_and_onset": "along c", "lowest_plasmon_eV": 17.04, "interband_onset_eV": null, "reflectance_percent": {"450 nm": 54, "550 nm": 57, "633 nm": 56, "650 nm": 56}, "permittivity_at_633_nm": {"ε1": 8.0, "ε2": 29}, "interband_ε2": {"0.5 eV": 7.3, "0.75 eV": 31, "1 eV": 31, "1.25 eV": 29, "1.5 eV": 32, "2 eV": 30, "3 eV": 16, "5 eV": 8.9}, "colour_CIELAB": {"L*": 80, "a*": -1, "b*": 2, "C*": 2}, "sunlight_absorbed_by_an_opaque_piece_percent": 43, "daylight_through_a_10_nm_film_percent": 16, "width_of_hyperbolic_range_eV": 0.38, "absorption_of_a_small_sphere_in_water_um2_per_um3": {"400 to 700 nm": 12, "700 to 1350 nm": 3.7}, "mean_interband_ε2_from_800_to_2500_nm": 28}, "structure": {"cell": {"a": 6.851, "c": 3.416}, "sites": [["Hf", "3f", 0.4078, 0, 0], ["Ni", "1a", 0, 0, 0], ["Ni", "2d", "1/3", "2/3", 0.5], ["Al", "3g", 0.7498, 0, 0.5]], "relaxed_in": "r²SCAN", "starting_structure": "a calculated one from the Materials Project"}, "ground_state": {"method": "r²SCAN", "program": "dft", "energy_above_hull_meV_per_atom": 0, "magnetic_order": "none"}, "notes_on_the_results": {"notes": ["The free electrons' plasma energy is 3.06 eV (1.0 across c and 5.1 along c). The plasmon is given for light polarised along c, where the crystal conducts best. That polarisation's ε₁ first rises through zero at 0.81 eV, but with an ε₂ of 23 that is too damped to count as a plasmon. The lowest zero that is sharp, or has little loss, is the plasmon at 17.04 eV.", "Up to 8 eV, the mean ε₂ of the transitions between bands has a local peak of 33 at 0.9 eV. For light polarised along c, the ε₂ of the transitions between bands is already over 1 at 0.3 eV, the lowest energy that is looked at, so no onset is given. A clear window, in which it stays under 1 just above the plasmon, is looked for only where the plasmon lies under 5 eV.", "At 633 nm, depending on the polarisation, it reflects 57% across c and 55% along c, a contrast of 3 points by the unrounded values.", "The absorption of a small sphere of it in water has no strong, clear peak between 0.5 and 5 eV, but rises to 59 μm² per μm³ by 5 eV. The sphere's plasmon needs ε₁ near −3.5 and a small ε₂.", "From 0.3 eV, the lowest energy that is looked at, to 0.68 eV the crystal is hyperbolic: ε₁ is negative for one polarisation and positive for another, and in both larger in size than ε₂. The loss matters least at 0.48 eV, where ε is 50 + 8.6i across c and −79 + 26i along c. Its upper end is set by the negative ε₁, where ε is −14 + 15i along c.", "Its free electrons move almost only along one direction. Such a metal often opens a gap by a Peierls distortion, which needs a larger cell or less symmetry than the relaxation allows."]}, "run_times": {"this_property": ["r²SCAN single point with independent-particle optics (9 atoms, 637 k-points, 73 empty bands): 60 min on 4 vCPUs (AMD EPYC)."]}}